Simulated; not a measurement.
{"formula": "Nd3GaO6", "space_group": "Cmc2_1", "property": "infrared spectrum", "method": {"name": "r²SCAN, from the harmonic vibrations at Γ and the Born charges", "program": "our DFT code", "known_error": "In our tests of r²SCAN on 200 measured infrared and Raman lines of 41 crystals, half of the frequencies were within 1.6% and nine in ten within 7%, soft ones worst, but no intensity was compared with a measurement; none of those tests used our PAW files with 4f in the core."}, "notes": ["By symmetry, the optical modes are 13A2, seen in Raman spectra alone; and 16A1 + 12B1 + 16B2, seen in both Raman and infrared spectra.", "Only a few kinds of bond are examined in naming a mode's motion, so it may also stretch others.", "The lines are at their harmonic, transverse frequencies. Stability away from Γ wasn't calculated. Intensities are areas, averaged over directions and for a mole of the formula as it's written. A relative one has the largest as 100, and is null where symmetry forbids the line. Brackets give the direction of the field that is absorbed. Only the main shares of the kinetic energy are given.", "The remaining notes are on the crystal's structure and ground state.", "Nd is calculated as trivalent, with its 4f electrons held in the core, so their moment and levels are left out. Its PAW file is pslibrary's, regenerated with an added f projector that was set by agreement with VASP.", "The gap in r²SCAN is usually too narrow, but the 4f levels that are left out, above all Pr's and Tb's, can really lie inside a wide gap, and make the real one narrower still."], "structure": {"cell": {"a": 9.224, "b": 11.56, "c": 5.605}, "sites": [["Nd", "4a", 0, 0.1041, 0], ["Nd", "8b", 0.1927, 0.3938, 0.0438], ["Ga", "4a", 0, 0.3081, 0.5778], ["O", "4a", 0, 0.285, 0.2524], ["O", "4a", 0, 0.4577, 0.7074], ["O", "8b", 0.1537, 0.2398, 0.7441], ["O", "8b", 0.1594, 0.0131, 0.2738]], "relaxed_in": "r²SCAN", "starting_structure": "a measured one from the Crystallography Open Database"}, "values": {"infrared_active_lines": 44, "strongest_line_cm-1": 307, "its_intensity_km_per_mol": 1360, "total_intensity_km_per_mol": 7708, "highest_polar_longitudinal_frequency_cm-1": 658, "lines": [{"frequency_cm-1": 70, "symmetry": "A2", "relative_intensity": null, "raman_active": true, "kinetic_energy": "Nd 80%"}, {"frequency_cm-1": 99, "symmetry": "B1 (∥ a)", "relative_intensity": 0, "raman_active": true, "kinetic_energy": "Nd 94%"}, {"frequency_cm-1": 108, "symmetry": "B1 (∥ a)", "relative_intensity": 0, "raman_active": true, "kinetic_energy": "Nd 92%"}, {"frequency_cm-1": 112, "symmetry": "B2 (∥ b)", "relative_intensity": 2, "raman_active": true, "kinetic_energy": "Nd 93%"}, {"frequency_cm-1": 113, "symmetry": "A1 (∥ c)", "relative_intensity": 0, "raman_active": true, "kinetic_energy": "Nd 90%"}, {"frequency_cm-1": 116, "symmetry": "A2", "relative_intensity": null, "raman_active": true, "kinetic_energy": "Nd 95%"}, {"frequency_cm-1": 125, "symmetry": "A1 (∥ c)", "relative_intensity": 0, "raman_active": true, "kinetic_energy": "Nd 53%, Ga 38%"}, {"frequency_cm-1": 131, "symmetry": "A1 (∥ c)", "relative_intensity": 0, "raman_active": true, "kinetic_energy": "Nd 96%"}, {"frequency_cm-1": 134, "symmetry": "B2 (∥ b)", "relative_intensity": 0, "raman_active": true, "kinetic_energy": "Nd 93%"}, {"frequency_cm-1": 136, "symmetry": "A2", "relative_intensity": null, "raman_active": true, "kinetic_energy": "Nd 88%"}, {"frequency_cm-1": 145, "symmetry": "A2", "relative_intensity": null, "raman_active": true, "kinetic_energy": "Nd 69%, Ga 21%"}, {"frequency_cm-1": 154, "symmetry": "B1 (∥ a)", "relative_intensity": 20, "raman_active": true, "kinetic_energy": "Ga 41%, Nd 36%, O 23%", "motion": "shifts GaO₄ groups"}, {"frequency_cm-1": 160, "symmetry": "B2 (∥ b)", "relative_intensity": 0, "raman_active": true, "kinetic_energy": "Nd 45%, Ga 40%"}, {"frequency_cm-1": 170, "symmetry": "A1 (∥ c)", "relative_intensity": 20, "raman_active": true, "kinetic_energy": "O 53%, Ga 27%, Nd 20%", "motion": "shifts GaO₄ groups"}, {"frequency_cm-1": 171, "symmetry": "A2", "relative_intensity": null, "raman_active": true, "kinetic_energy": "Nd 48%, Ga 32%, O 20%"}, {"frequency_cm-1": 178, "symmetry": "B2 (∥ b)", "relative_intensity": 19, "raman_active": true, "kinetic_energy": "Ga 50%, Nd 32%, O 19%", "motion": "shifts GaO₄ groups"}, {"frequency_cm-1": 189, "symmetry": "B2 (∥ b)", "relative_intensity": 0, "raman_active": true, "kinetic_energy": "Nd 91%"}, {"frequency_cm-1": 190, "symmetry": "A1 (∥ c)", "relative_intensity": 0, "raman_active": true, "kinetic_energy": "Nd 52%, Ga 29%, O 19%"}, {"frequency_cm-1": 216, "symmetry": "B1 (∥ a)", "relative_intensity": 3, "raman_active": true, "kinetic_energy": "Nd 68%, O 23%"}, {"frequency_cm-1": 224, "symmetry": "A2", "relative_intensity": null, "raman_active": true, "kinetic_energy": "O 95%", "motion": "turns GaO₄ groups"}, {"frequency_cm-1": 226, "symmetry": "A1 (∥ c)", "relative_intensity": 1, "raman_active": true, "kinetic_energy": "Nd 65%, O 27%"}, {"frequency_cm-1": 233, "symmetry": "B1 (∥ a)", "relative_intensity": 0, "raman_active": true, "kinetic_energy": "O 80%, Nd 20%", "motion": "turns GaO₄ groups"}, {"frequency_cm-1": 233, "symmetry": "B2 (∥ b)", "relative_intensity": 0, "raman_active": true, "kinetic_energy": "Nd 55%, Ga 25%, O 20%"}, {"frequency_cm-1": 237, "symmetry": "A1 (∥ c)", "relative_intensity": 0, "raman_active": true, "kinetic_energy": "O 49%, Nd 31%, Ga 20%"}, {"frequency_cm-1": 274, "symmetry": "A2", "relative_intensity": null, "raman_active": true, "kinetic_energy": "O 89%", "motion": "turns GaO₄ groups"}, {"frequency_cm-1": 298, "symmetry": "B1 (∥ a)", "relative_intensity": 65, "raman_active": true, "kinetic_energy": "O 86%", "motion": "stretches Nd–O"}, {"frequency_cm-1": 300, "symmetry": "A1 (∥ c)", "relative_intensity": 15, "raman_active": true, "kinetic_energy": "O 88%", "motion": "stretches Nd–O"}, {"frequency_cm-1": 307, "symmetry": "B2 (∥ b)", "relative_intensity": 100, "raman_active": true, "kinetic_energy": "O 81%", "motion": "bends GaO₄ groups"}, {"frequency_cm-1": 312, "symmetry": "B2 (∥ b)", "relative_intensity": 0, "raman_active": true, "kinetic_energy": "O 97%", "motion": "turns GaO₄ groups"}, {"frequency_cm-1": 319, "symmetry": "B1 (∥ a)", "relative_intensity": 32, "raman_active": true, "kinetic_energy": "O 90%", "motion": "stretches Nd–O"}, {"frequency_cm-1": 326, "symmetry": "B2 (∥ b)", "relative_intensity": 22, "raman_active": true, "kinetic_energy": "O 93%", "motion": "bends GaO₄ groups"}, {"frequency_cm-1": 330, "symmetry": "A1 (∥ c)", "relative_intensity": 42, "raman_active": true, "kinetic_energy": "O 88%", "motion": "bends GaO₄ groups"}, {"frequency_cm-1": 333, "symmetry": "B1 (∥ a)", "relative_intensity": 21, "raman_active": true, "kinetic_energy": "O 97%", "motion": "stretches Nd–O"}, {"frequency_cm-1": 333, "symmetry": "A1 (∥ c)", "relative_intensity": 46, "raman_active": true, "kinetic_energy": "O 94%", "motion": "stretches Nd–O"}, {"frequency_cm-1": 335, "symmetry": "A2", "relative_intensity": null, "raman_active": true, "kinetic_energy": "O 95%", "motion": "bends GaO₄ groups"}, {"frequency_cm-1": 341, "symmetry": "B1 (∥ a)", "relative_intensity": 8, "raman_active": true, "kinetic_energy": "O 96%", "motion": "stretches Nd–O"}, {"frequency_cm-1": 354, "symmetry": "A2", "relative_intensity": null, "raman_active": true, "kinetic_energy": "O 94%", "motion": "stretches Nd–O"}, {"frequency_cm-1": 369, "symmetry": "A2", "relative_intensity": null, "raman_active": true, "kinetic_energy": "O 96%", "motion": "stretches Nd–O"}, {"frequency_cm-1": 386, "symmetry": "A1 (∥ c)", "relative_intensity": 39, "raman_active": true, "kinetic_energy": "O 87%", "motion": "bends GaO₄ groups"}, {"frequency_cm-1": 390, "symmetry": "A1 (∥ c)", "relative_intensity": 8, "raman_active": true, "kinetic_energy": "O 94%", "motion": "stretches Nd–O"}, {"frequency_cm-1": 402, "symmetry": "B1 (∥ a)", "relative_intensity": 6, "raman_active": true, "kinetic_energy": "O 98%", "motion": "stretches Nd–O"}, {"frequency_cm-1": 405, "symmetry": "B2 (∥ b)", "relative_intensity": 7, "raman_active": true, "kinetic_energy": "O 89%", "motion": "stretches Nd–O"}, {"frequency_cm-1": 407, "symmetry": "A2", "relative_intensity": null, "raman_active": true, "kinetic_energy": "O 97%", "motion": "stretches Nd–O"}, {"frequency_cm-1": 428, "symmetry": "B2 (∥ b)", "relative_intensity": 3, "raman_active": true, "kinetic_energy": "O 94%", "motion": "stretches Nd–O"}, {"frequency_cm-1": 473, "symmetry": "B1 (∥ a)", "relative_intensity": 0, "raman_active": true, "kinetic_energy": "O 90%", "motion": "stretches Nd–O"}, {"frequency_cm-1": 501, "symmetry": "B2 (∥ b)", "relative_intensity": 0, "raman_active": true, "kinetic_energy": "O 96%", "motion": "stretches Nd–O"}, {"frequency_cm-1": 532, "symmetry": "A1 (∥ c)", "relative_intensity": 0, "raman_active": true, "kinetic_energy": "O 95%", "motion": "stretches Nd–O"}, {"frequency_cm-1": 533, "symmetry": "A2", "relative_intensity": null, "raman_active": true, "kinetic_energy": "O 95%", "motion": "stretches Nd–O"}, {"frequency_cm-1": 545, "symmetry": "B2 (∥ b)", "relative_intensity": 25, "raman_active": true, "kinetic_energy": "O 89%", "motion": "stretches Ga–O antisymmetrically"}, {"frequency_cm-1": 553, "symmetry": "B2 (∥ b)", "relative_intensity": 2, "raman_active": true, "kinetic_energy": "O 92%", "motion": "stretches Nd–O"}, {"frequency_cm-1": 553, "symmetry": "A1 (∥ c)", "relative_intensity": 0, "raman_active": true, "kinetic_energy": "O 87%", "motion": "stretches Ga–O antisymmetrically"}, {"frequency_cm-1": 568, "symmetry": "B1 (∥ a)", "relative_intensity": 30, "raman_active": true, "kinetic_energy": "O 94%", "motion": "stretches Ga–O antisymmetrically"}, {"frequency_cm-1": 587, "symmetry": "A2", "relative_intensity": null, "raman_active": true, "kinetic_energy": "O 90%", "motion": "stretches Ga–O antisymmetrically"}, {"frequency_cm-1": 595, "symmetry": "A1 (∥ c)", "relative_intensity": 26, "raman_active": true, "kinetic_energy": "O 86%", "motion": "stretches Ga–O antisymmetrically"}, {"frequency_cm-1": 617, "symmetry": "B2 (∥ b)", "relative_intensity": 0, "raman_active": true, "kinetic_energy": "O 95%", "motion": "stretches Ga–O"}, {"frequency_cm-1": 631, "symmetry": "A1 (∥ c)", "relative_intensity": 0, "raman_active": true, "kinetic_energy": "O 99%", "motion": "stretches Ga–O symmetrically"}, {"frequency_cm-1": 652, "symmetry": "B2 (∥ b)", "relative_intensity": 0, "raman_active": true, "kinetic_energy": "O 96%", "motion": "stretches Ga–O"}]}, "ground_state": {"method": "r²SCAN", "program": "our DFT code", "energy_above_hull_meV_per_atom": 0, "magnetic_order_without_4f_moments": "none"}, "notes_on_the_results": {"notes": ["The Born charges, as means over directions and each element's atoms, are 3.92 for Nd, 2.67 for Ga and −2.40 for O. A line's dipole needn't follow from the mean Born charges, since their principal values run from −2.94 to −1.94 for O."]}, "run_times": {"this_property": ["Our DFT code, r²SCAN DFPT Γ-point phonons, permittivity and Born charges with their ground state (20 atoms, 36 k-points, 96-point k-mesh for the field's response in a reduced basis): 8.2 min on 16 vCPUs (AMD EPYC)."]}}